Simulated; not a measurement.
{"formula": "V3AsTe3", "space_group": "P6_3/m", "property": "altermagnetism and spin splitting", "method": {"name": "r²SCAN", "program": "dft", "known_error": "Its classing of a given order agreed with a second analysis for all 137 antiferromagnets in our tests, so it is as sure as the calculated order and structure."}, "notes": ["These values belong to the calculated collinear order, which may well not be the real one, and another order would have others.", "The values leave out spin–orbit coupling.", "The remaining notes are on the crystal's structure and ground state.", "r²SCAN can choose the wrong magnetic order, or give one to a crystal that really has none."], "caution": "The crystal's structure or ground state is in some doubt; see the notes after the results.", "values": {"is_altermagnet": false, "largest_spin_moment_within_a_sphere_μB": 1.66}, "structure": {"cell": {"a": 10.205, "c": 3.775}, "sites": [["V", "6h", 0.5073, 0.1584, 0.25], ["As", "2c", "1/3", "2/3", 0.25], ["Te", "6h", 0.3436, 0.3097, 0.25]], "relaxed_in": "r²SCAN", "starting_structure": "a calculated one, made by putting other elements into a structure from the Materials Project or the Crystallography Open Database and relaxing it with the learned potential PET-OMat"}, "ground_state": {"method": "r²SCAN", "program": "dft", "energy_above_hull_meV_per_atom": 38, "magnetic_order": "antiferromagnetic"}, "notes_on_the_results": {"notes": ["In the calculated order, spins are parallel out to 2.96 Å, and opposed in all of the V–V pairs at 3.68 Å and in none at 3.78 Å. The real crystal's pattern can be another.", "It isn't an altermagnet, since an inversion takes one spin's atoms to the other's, which makes the two spins' bands the same at every k-point. None of the orders that were searched is one.", "The remaining notes are on the crystal's structure and ground state.", "Without a U, the gap in r²SCAN of a compound with moments on an open d shell can be several times too narrow."]}}